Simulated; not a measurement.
{"formula": "Rb2BePo2", "space_group": "Ibam", "property": "relaxed structure and formation energy", "method": {"name": "r²SCAN+rVV10", "program": "our DFT code", "known_error": "On compounds with a large volume per atom in our tests, it missed measured formation enthalpies by 0.06 eV per atom and volumes by 1.7% on average."}, "notes": ["A learned potential took the relaxation's first steps, and DFT finished it. No distortion of lower symmetry was looked for, except any that an order of spins or orbitals brings, so the crystal may be unstable against one.", "The values with spin–orbit coupling rest on a further run, with no atom moved. All the others leave it out. In our tests on six compounds, our DFT code and VASP differed by 0.01 eV per atom on average in the coupling's effect on the formation energy.", "The hull is built from a list of measured and predicted phases of these elements, in the same method. Most of those were relaxed by a learned potential and then loosely by DFT, which in a few left the potential's cell as it was.", "Without spin–orbit coupling, which lowers free atoms of Tl, Pb, Bi and Po, the cohesive energy is too high.", "The density takes Po's mass number as 209.", "Our list of phases has no other structure of this formula, so none was compared.", "Nearly all the compounds of Po from which the hull is built are copies of like elements' compounds, so a missing competing phase is likelier than usual.", "Polonium has no stable isotope, so this crystal is radioactive.", "Without spin–orbit coupling, the gap in r²SCAN+rVV10 of a compound of Pb, Bi or Po can be far wider than the real one, as it is in PbTe and Bi₂Te₃.", "With spin–orbit coupling a gap in r²SCAN+rVV10 is usually too narrow, so it needn't be nearer the real one than the gap without."], "values": {"formation_energy_eV_per_atom": -0.758, "energy_above_hull_meV_per_atom": 0, "cohesive_energy_eV_per_atom": 2.85, "band_gap_eV": 2.02, "gap_is_direct": false, "least_direct_gap_eV": 2.13, "density_g_per_cm3": 5.22, "volume_Å3_per_atom": 38.02, "magnetic_order": "none", "formation_energy_with_spin_orbit_eV_per_atom": -0.671, "band_gap_with_spin_orbit_eV": 1.48, "least_direct_gap_with_spin_orbit_eV": 1.51, "dimensions_of_bonding": 3, "is_polar": false, "nearest_neighbours_Å": {"Be–Po": 2.61, "Rb–Be": 3.64}, "neighbours": {"Rb": "2 Be at 3.64 Å, 6 Po at 3.69 to 3.84 Å and 2 Rb at 4.36 Å", "Be": "4 Po at 2.61 Å, 2 Be at 3.45 Å and 4 Rb at 3.64 Å", "Po": "2 Be at 2.61 Å (83° apart) and 6 Rb at 3.69 to 3.84 Å"}, "shortest_distances_of_other_pairs_Å": {"Po–Po": 3.91}, "lowest_mixture_of_other_formulas": [{"formula": "RbPo", "space_group": "Pbam", "share_of_atoms": 0.8, "formation_energy_eV_per_atom": -0.9, "structure_is_by_analogy": true}, {"formula": "Be", "share_of_atoms": 0.2}], "energy_above_that_mixture_meV_per_atom": -38}, "structure": {"cell": {"a": 7.546, "b": 14.586, "c": 6.908}, "sites": [["Rb", "8j", 0.1759, 0.3578, 0], ["Be", "4a", 0, 0, 0.25], ["Po", "8j", 0.1745, 0.0993, 0]], "relaxed_in": "r²SCAN+rVV10", "before_relaxation": {"source": "a guess, made by putting other elements into another crystal's structure, with its cell estimated from like compounds, by learned potentials and a fit to DFT's volumes", "space_group": "Ibam", "cell": {"a": 7.6, "b": 14.586, "c": 6.946}, "sites": [["Rb", "8j", 0.1741, 0.3572, 0], ["Be", "4a", 0, 0, 0.25], ["Po", "8j", 0.1707, 0.0981, 0]]}}, "notes_on_the_results": {"notes": ["The formation energy is relative to bcc Rb, hcp Be and simple cubic Po.", "The relaxed crystal is itself among the listed phases, one built by analogy with a form of Rb₂BeTe₂.", "No moments survive from a start with parallel spins.", "The band gap is indirect, from the zone-boundary point k = (0, 1, 0) to Γ. The least direct gap lies at Γ. Here k is in the reciprocal axes of the conventional cell."]}, "run_times": {"relaxation_and_ground_state": ["The learned potential PET-MAD, first guess at the structure, which DFT may not use (10 atoms): 15 s on 4 vCPUs (AMD EPYC).", "Our DFT code, r²SCAN+rVV10 single point, 2 runs (10 atoms): 25 s (16 k-points) and 62 s (32 k-points, spin-polarised) on 4 vCPUs (Intel Xeon).", "Our DFT code, r²SCAN+rVV10 relaxation (10 atoms, 32 k-points, 12 steps): 8.2 min on 4 vCPUs (Intel Xeon).", "Our DFT code, r²SCAN+rVV10 relaxation (10 atoms, 120 k-points, 2 steps): 22 s on 16 vCPUs (Intel Xeon).", "Our DFT code, r²SCAN+rVV10 single point with band energies, 2 runs (10 atoms, 32 k-points): 39 s (bands at 30 k-points) and 39 s (bands at 8 k-points) on 4 vCPUs (Intel Xeon).", "Our DFT code, r²SCAN+rVV10+SOC single point with band energies, 2 runs (10 atoms, 16 k-points): 22 s (bands at 10 k-points) and 7.1 min (with a search for the band edges over many further k-points) on 16 vCPUs.", "Together these used 2.8 vCPU-hours."]}}